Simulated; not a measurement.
{"formula": "Mn2FePt8", "space_group": "C2/m", "property": "a calculation that gave no result", "of": {"calculation": "magnetocrystalline anisotropy", "settings": {"functional": "r2SCAN", "self-consistent": false}}, "method": {"name": "magnetocrystalline anisotropy, for the crystal as relaxed in r²SCAN", "program": "dft"}, "notes": ["The remaining notes are on the crystal's structure and ground state.", "r²SCAN puts the magnetic metals Cr, Fe and Co too low in energy beside many of their compounds, so one that has been made can seem unstable, most of all where that element is among its competing phases.", "r²SCAN can give a metal moments that are too large, or that the real one lacks, and can choose the wrong order."], "caution": "The crystal's structure or ground state is in some doubt; see the notes after the results.", "structure": {"cell": {"a": 14.006, "b": 3.929, "c": 6.194, "beta": 106.05}, "sites": [["Mn", "4i", 0.275, 0, 0.3579], ["Fe", "2a", 0, 0, 0], ["Pt", "4i", 0.0947, 0, 0.449], ["Pt", "4i", 0.18, 0, 0.9159], ["Pt", "4i", 0.3614, 0, 0.8121], ["Pt", "4i", 0.4546, 0, 0.2724]], "relaxed_in": "r²SCAN", "starting_structure": "a calculated one from the Alexandria database"}, "ground_state": {"method": "r²SCAN", "program": "dft", "energy_above_hull_meV_per_atom": 74, "magnetic_order": "ferrimagnetic", "kind_of_order_is_decided_in_this_method": false}, "notes_on_the_results": {"notes": ["The anisotropy is not settled, since the spins' response to spin–orbit coupling comes out unstable. An unstable response may be the method's fault, or the calculated collinear order may be no minimum.", "The remaining notes are on the crystal's structure and ground state.", "The magnetic order is undecided, since the lowest states are too close to rank with confidence.", "In its magnetic order, a distortion shifts atoms by up to 0.02 Å, which is averaged out in the structure that is given."]}, "run_times": {"this_calculation": ["r²SCAN single point with force-theorem magnetic anisotropy, stopped by an error, 3 runs (11 atoms, 270 k-points, spin-polarised): 3.1 to 6.7 min each on 16 vCPUs (Intel Xeon), summing to 14 min."]}}